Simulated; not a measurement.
{"formula": "KYCuS3", "space_group": "P2_1/m", "property": "plasma frequency and Fermi velocity", "method": {"name": "r²SCAN+rVV10", "program": "The DFT code and BoltzTraP2 26.3.1", "known_error": "In our tests on 28 metals, its plasma frequencies missed the measured ones by 13% in the median and were mostly too high, most of all in the magnets Fe and FeSn, at 1.7 and 2.6 times the measured."}, "notes": ["BoltzTraP2 interpolated the bands from 533 irreducible k-points. The sums over the Fermi surface are at 300 K, without spin–orbit coupling. The plasma frequency is Drude's, unscreened. All electrons are taken to have one mean free path λ, which isn't calculated. Correlations that make electrons heavier are left out."], "values": {"plasma_frequency_eV": 1.57, "rms_fermi_velocity_1e5_m_per_s": 2.06, "resistivity_times_mean_free_path_1e-16_ohm_m2": 43.3, "lowest_plasma_frequency_eV": 0.55, "highest_plasma_frequency_eV": 2.36, "resistivity_times_mean_free_path_along_best_axis_1e-16_ohm_m2": 20.5, "resistivity_times_mean_free_path_along_worst_axis_1e-16_ohm_m2": 252}, "structure": {"cell": {"a": 8.561, "b": 3.923, "c": 9.039, "beta": 105.5}, "sites": [["K", "2e", 0.1979, 0.25, 0.2364], ["Y", "2e", 0.6711, 0.25, 0.1426], ["Cu", "2e", 0.0824, 0.25, 0.6048], ["S", "2e", 0.1103, 0.25, 0.8621], ["S", "2e", 0.5413, 0.25, 0.8345], ["S", "2e", 0.8164, 0.25, 0.4635]], "relaxed_in": "r²SCAN+rVV10", "starting_structure": "a calculated one from the Alexandria database"}, "ground_state": {"method": "r²SCAN+rVV10", "program": "dft", "energy_above_hull_meV_per_atom": 89, "magnetic_order": "none"}, "notes_on_the_results": {"notes": ["The plasma frequency is 2.36 eV along b, 1.25 at 10° from [101] and 0.55 at 13° from [10−1], with a root mean square of 1.57. On their own k-mesh, these sums have 0.54 states per eV and atom at the Fermi level.", "The resistivity times λ is 20.5 × 10⁻¹⁶ Ω m² along b, 60.9 at 9° from [101] and 252 at 12° from [10−1], with a harmonic mean of 43.3."]}, "run_times": {"this_property": ["r²SCAN+rVV10 single point with band energies, 5 runs (12 atoms, 150 k-points): from 17 s (bands at 80 k-points) to 48 s (bands at 320 k-points) on 16 vCPUs (Intel Xeon), summing to 2.5 min.", "BoltzTraP2, band interpolation and Boltzmann transport, 3 runs (12 atoms, 6 bands): from 4 s (80 irreducible k-points) to 5 s (533 irreducible k-points) on 4 vCPUs (AMD EPYC), summing to 13 s.", "Together these used 41 vCPU-minutes."]}}